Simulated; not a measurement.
{"formula": "BaSr2In2O6", "space_group": "I4mm", "property": "band gap", "method": {"name": "HSE06, without phonons or spin–orbit coupling, but for the values that name the coupling", "program": "dft", "known_error": "In our tests on 31 oxides and halides of Zn, Cd, Ga, In, Ge, Sn or Sb, HSE06's gap was nearly always narrower than the measured one, by 0.55 eV on average."}, "notes": ["Coordinates of k are in the reciprocal axes of the conventional cell."], "structure": {"cell": {"a": 4.143, "c": 20.713}, "sites": [["Ba", "2a", 0, 0, 0], ["Sr", "2a", 0, 0, 0.1837], ["Sr", "2a", 0, 0, 0.3643], ["In", "2a", 0, 0, 0.5843], ["In", "2a", 0, 0, 0.7811], ["O", "2a", 0, 0, 0.4827], ["O", "2a", 0, 0, 0.8807], ["O", "4b", 0, 0.5, 0.1057], ["O", "4b", 0, 0.5, 0.2637]], "relaxed_in": "r²SCAN", "starting_structure": "a calculated one from the Materials Project"}, "values": {"band_gap_eV": 2.18, "gap_type": "indirect", "valence_top_at": "zone-boundary point k = (0.5, 0.5, 0)", "conduction_bottom_at": "Γ", "least_direct_gap_eV": 3.06, "least_direct_gap_at": "Γ", "band_gap_with_spin_orbit_eV": 2.18}, "ground_state": {"method": "r²SCAN", "program": "dft", "energy_above_hull_meV_per_atom": 46, "band_gap_eV": 1.41, "magnetic_order": "none"}, "notes_on_the_results": {"notes": ["Spin–orbit coupling doesn't change the gap in r²SCAN on this structure, and so is taken not to change HSE06's."]}, "run_times": {"this_property": ["HSE06 single point with band energies (11 atoms, 147 k-points, bands at 3 k-points): 62 s on 16 vCPUs (AMD EPYC).", "r²SCAN+SOC single point with band energies (11 atoms, 64 k-points, with a search for the band edges over many further k-points): 39 s on 16 vCPUs (AMD EPYC).", "Together these used 27 vCPU-minutes.", "Of these, the runs added for a study of the band edges with spin–orbit coupling (methods run: r²SCAN+SOC) used 10 vCPU-minutes.", "A calculation may also rest on runs that weren't added for it."]}}